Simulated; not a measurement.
{"formula": "CrH", "space_group": "P6_3/mmc", "property": "the elastic constants, and the bulk, shear and Young's moduli", "method": {"name": "small strains, starting from the crystal as relaxed in PBE", "program": "our DFT code", "run_in": "PBE", "as_run": ["Our DFT code strained the relaxed crystal, in PBE."], "in_general": "The cell is strained slightly along each independent direction, its atoms are relaxed, and the elastic constants are read from the stresses, in the ground state's own method and magnetic order. The moduli are Hill's means for a dense polycrystal at 0 K. They say how a perfect crystal gives at first, and nothing of when it yields or breaks. Our DFT code, VASP or ABINIT gives the forces and stresses, and our own scripts fit the constants to them. Outside our DFT code they also relax the atoms, and they correct VASP's stress for its cutoff."}, "notes": ["Our DFT code strained the relaxed crystal, in PBE."], "values": {"bulk_modulus_in_GPa": 249, "shear_modulus_in_GPa": 160, "Young's_modulus_in_GPa": 395}, "structure": {"cell": {"a": 2.674, "c": 4.344}, "sites": [["Cr", "2c", "1/3", "2/3", 0.25], ["H", "2a", 0, 0, 0]], "relaxed_in": "PBE", "starting_structure": "a calculated one from the Alexandria database"}, "notes_on_the_results": {"notes": ["Elastic constants in GPa (atoms relaxed under strains of about 2%, x along a and y in the plane of a and b): C₁₁ = 435, C₁₂ = 167, C₁₃ = 142, C₃₃ = 470, C₄₄ = 190.", "A polycrystal, by Hill's mean: bulk modulus 249 GPa, shear modulus 160 GPa, Young's modulus 395 GPa, Poisson's ratio 0.24."]}, "run_times": {"this_calculation": ["Our DFT code, PBE relaxation in a fixed cell for the elastic constants, 2 runs (4 atoms, 12,393 k-points, 1 step): 3 s each on 4 vCPUs (AMD EPYC).", "Our DFT code, PBE relaxation in a fixed cell for the elastic constants, 2 runs (4 atoms, 12,393 k-points, 3 steps): 9 to 39 s each on 16 vCPUs.", "Together these used 13 vCPU-minutes."]}}